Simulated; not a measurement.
{"material": "amorphous SiO₂/largely crystalline HfO₂ with an oxide layer of 75% B and 25% Li", "family": "dipole layers between amorphous silica and largely crystalline hafnia", "design": {"dopant": "Li", "codopant": "B", "share": 75}, "added_cations_1e14_per_cm2": {"B": 5.44, "Li": 1.81}, "method": "Learned potentials made this structure. NEP89 quenched the two films, and PET-MAD relaxed them, and then, with every mass set to 25 u, melted the middle of the stack at 5000 K, held it at 3200 K for 4.5 ps, cooled it to 1400 K in 9 ps and then to 100 K, and relaxed it. r²SCAN at 500 eV (PAW, Γ point, dipole correction) then relaxed it for up to 12 steps, towards 0.12 eV/Å. Atoms tagged 0 stayed where the potentials put them, and those tagged 2 moved as one body. The undoped stacks' and crystalline oxides' values were calculated beforehand in the DFT code, with the same PAW files. A threshold shift is the vacuum step of a blank, which is the same stack with a layer of HfO₂, less this stack's.", "check_against_measurements": "This method missed its check: for six elements, differences between mean shifts were 0.32 V off, where 0.25 was allowed and predicting no change gives 0.44. That supports a large change's direction, and not its size. The other quantities are unchecked. No measured shift was compared for B. No measured shift was compared for Li.", "limits": "There is no silicon channel, gate metal or fixed charge, and the layer was put at the interface by hand. The potentials have no explicit long-range electrostatics. PET-MAD's energies favour large dipoles more than r²SCAN's do, so it probably exaggerates differences between layers. The slab's free faces can set its gap. The melt's height is fixed by an assumed volume for each oxide, which the added thickness mostly repeats.", "note": "This is one small glass. Its step scatters from glass to glass by 0.6 to 1.2 V, depending on the layer, so only the mean of many is a prediction. A state's shares are as the DFT code divides it among the atoms, and another division would give other shares.", "zero_of_the_shifts": "The blank only adds HfO₂ to HfO₂, which should shift nothing, yet its vacuum step lies 0.26 ± 0.05 V from that of the stack with no layer, for an unknown cause. So the zero of these shifts is unsure by about that much, and those from the blank were mostly more negative than the measured ones.", "threshold_shift_of_all_cells_V": {"mean": -0.619, "standard_error": 0.096, "cells": 128, "mean_from_the_stack_with_no_layer": -0.355}, "r2SCAN": {"vacuum_step_hafnia_less_silica_eV": -0.866, "slab_gap_eV": 4.331, "highest_filled_state_shares": {"Si": 0.0, "O": 0.94, "Hf": 0.04, "Li": 0.0, "B": 0.01}, "lowest_empty_state_shares": {"Si": 0.0, "O": 0.4, "Hf": 0.6, "Li": 0.0, "B": 0.0}, "threshold_shift_V": -0.929, "largest_force_left_eV_per_angstrom": 0.076, "dopants": {"B": {"effective_coordination_number": 3.13, "oxygen_bond_angstrom": 1.388, "share_of_its_oxygens_on_Si": 0.12, "share_of_its_oxygens_on_Hf": 0.82}, "Li": {"effective_coordination_number": 2.52, "oxygen_bond_angstrom": 1.922, "share_of_its_oxygens_on_Si": 0.2, "share_of_its_oxygens_on_Hf": 0.8}}, "Si_O_Si_bridges": 46, "oxygens_on_one_Si": 4, "O_O_bonds": 0}, "structure_from_the_learned_potentials": {"cell_angstrom": [10.5, 10.5, 28.0], "elements": "Si O O Si O O Si O O O O O O O O O O O Si Si O Si O O O O Si Si O O Si O O Si Si O Si O Si Si O O O O Si Si O O O O O O O Si Si O O O Si Si Si O O Si O O O Si O O O Si O O O O Hf O O O O Hf O O O O Hf O O O O O O Hf O Hf O O Hf O O O O Hf Hf Hf Hf Hf O Hf Hf Hf Hf O Hf Hf Hf O Hf O O O O Hf O Hf O O O O O O O O O O Hf O O Hf O Hf O O O Li O O B B O Li B O O B O B O O O B", "tags": "001001101000110110010000100110111011001001111000011011011100100101110101111211211112112222121222212212221121211121221122111221112212122211222112111111111111111111", "positions_angstrom": [[9.808, 4.388, 5.881], [6.827, 3.411, 7.675], [9.538, 6.088, 11.629], [0.954, 9.727, 6.328], [6.502, 7.398, 5.332], [4.662, 6.625, 9.919], [2.916, 4.45, 9.012], [2.878, 5.903, 8.237], [8.684, 7.528, 9.651], [0.759, 0.532, 5.342], [5.803, 4.938, 5.884], [9.678, 7.114, 7.336], [5.019, 5.22, 12.185], [4.851, 10.48, 10.887], [9.866, 4.404, 7.495], [3.579, 8.648, 9.032], [9.665, 1.444, 12.033], [4.779, 7.23, 7.169], [6.358, 0.833, 6.316], [8.923, 0.333, 11.12], [8.28, 4.0, 5.486], [10.03, 7.358, 5.773], [0.396, 3.266, 5.388], [7.738, 0.859, 7.215], [6.208, 4.32, 10.026], [0.888, 8.255, 5.647], [6.811, 3.658, 6.078], [10.049, 6.909, 10.323], [2.53, 9.637, 11.245], [4.859, 0.7, 7.032], [0.011, 4.344, 8.96], [2.931, 7.092, 11.933], [5.566, 2.51, 11.834], [3.263, 0.778, 7.467], [5.796, 3.298, 8.868], [3.032, 4.74, 10.616], [3.914, 7.117, 8.512], [10.159, 9.804, 7.35], [5.949, 1.168, 10.872], [6.037, 6.415, 6.527], [4.265, 3.652, 8.493], [9.935, 3.8, 12.87], [5.986, 1.781, 9.392], [1.504, 3.669, 8.835], [3.905, 5.981, 11.216], [0.844, 1.93, 6.193], [7.196, 6.24, 7.686], [6.655, 10.052, 5.335], [10.175, 5.834, 5.206], [0.066, 1.948, 14.621], [0.293, 5.866, 9.362], [2.39, 1.992, 6.756], [0.758, 7.926, 10.554], [3.546, 9.951, 10.029], [7.415, 8.677, 5.729], [9.47, 9.44, 11.759], [9.521, 3.835, 10.182], [3.171, 0.732, 9.09], [9.21, 0.554, 7.862], [8.287, 7.394, 8.104], [9.55, 2.31, 13.42], [6.299, 2.237, 5.471], [8.869, 8.301, 5.085], [1.79, 8.279, 11.736], [10.222, 1.77, 7.393], [7.585, 4.354, 12.119], [7.324, 0.521, 11.355], [6.088, 4.107, 11.614], [7.6, 8.695, 7.372], [9.147, 0.451, 9.501], [2.43, 9.941, 6.996], [9.152, 4.508, 11.662], [6.491, 0.4, 19.256], [0.361, 9.451, 16.801], [5.9, 5.286, 19.278], [6.325, 9.02, 22.904], [4.489, 4.166, 18.196], [6.07, 8.109, 18.488], [2.827, 9.023, 22.906], [7.041, 4.199, 16.152], [3.034, 6.526, 15.038], [9.208, 9.996, 16.044], [5.006, 7.832, 15.379], [4.572, 6.617, 20.901], [2.909, 5.45, 19.261], [1.396, 4.801, 15.075], [4.57, 2.62, 22.478], [9.823, 6.581, 22.862], [1.074, 9.342, 21.092], [2.824, 3.768, 22.915], [4.42, 10.215, 17.346], [6.321, 1.327, 22.848], [10.108, 5.196, 19.164], [2.824, 10.457, 21.372], [1.066, 1.372, 20.893], [6.326, 10.458, 21.375], [4.57, 1.367, 20.892], [9.448, 9.527, 14.139], [9.825, 10.462, 21.378], [9.825, 9.025, 22.91], [8.642, 3.75, 17.828], [4.575, 9.34, 21.086], [8.074, 1.371, 20.896], [4.575, 7.874, 22.482], [1.341, 1.974, 18.895], [8.372, 1.572, 18.845], [1.071, 2.62, 22.482], [1.391, 2.944, 15.734], [6.318, 3.768, 22.905], [1.054, 6.663, 18.687], [8.085, 7.378, 18.663], [6.948, 2.171, 15.652], [8.076, 7.874, 22.483], [7.98, 8.74, 16.992], [6.322, 5.208, 21.381], [2.822, 5.209, 21.388], [4.426, 7.011, 18.872], [1.702, 1.242, 17.044], [1.074, 7.876, 22.487], [9.822, 1.329, 22.853], [2.915, 2.303, 14.496], [2.684, 0.235, 19.231], [2.677, 8.075, 18.563], [9.824, 5.211, 21.389], [8.077, 6.62, 20.9], [2.241, 9.711, 17.306], [0.64, 3.57, 17.624], [8.036, 5.995, 17.336], [8.074, 4.094, 21.095], [8.078, 9.342, 21.09], [9.954, 7.825, 18.878], [2.824, 6.581, 22.859], [8.526, 1.26, 16.835], [2.82, 1.326, 22.843], [1.073, 4.095, 21.1], [6.327, 6.578, 22.853], [5.949, 9.147, 16.586], [9.769, 0.299, 19.222], [4.569, 4.091, 21.09], [8.072, 2.622, 22.482], [9.821, 3.771, 22.915], [4.644, 1.104, 18.785], [3.545, 3.513, 16.376], [1.07, 6.622, 20.905], [6.62, 0.135, 15.54], [5.246, 5.821, 15.551], [9.943, 2.808, 19.421], [5.194, 2.645, 14.794], [3.603, 7.748, 15.35], [7.89, 4.667, 17.089], [8.065, 2.214, 14.053], [4.246, 2.025, 13.2], [9.964, 3.93, 18.493], [0.85, 8.611, 13.022], [2.869, 8.834, 15.649], [3.927, 2.826, 15.256], [5.708, 2.515, 17.805], [1.892, 5.937, 15.625], [1.33, 6.431, 16.766], [4.507, 5.929, 17.244], [3.227, 2.74, 18.974], [10.085, 9.202, 12.997]]}, "structure_after_r2SCAN": {"cell_angstrom": [10.5, 10.5, 28.0], "elements": "Si O O Si O O Si O O O O O O O O O O O Si Si O Si O O O O Si Si O O Si O O Si Si O Si O Si Si O O O O Si Si O O O O O O O Si Si O O O Si Si Si O O Si O O O Si O O O Si O O O O Hf O O O O Hf O O O O Hf O O O O O O Hf O Hf O O Hf O O O O Hf Hf Hf Hf Hf O Hf Hf Hf Hf O Hf Hf Hf O Hf O O O O Hf O Hf O O O O O O O O O O Hf O O Hf O Hf O O O Li O O B B O Li B O O B O B O O O B", "tags": "001001101000110110010000100110111011001001111000011011011100100101110101111211211112112222121222212212221121211121221122111221112212122211222112111111111111111111", "positions_angstrom": [[9.808, 4.388, 5.881], [6.827, 3.411, 7.675], [9.564, 6.092, 11.611], [0.954, 9.727, 6.328], [6.502, 7.398, 5.332], [4.688, 6.596, 9.893], [2.919, 4.453, 9.019], [2.878, 5.903, 8.237], [8.708, 7.543, 9.642], [0.759, 0.532, 5.342], [5.803, 4.938, 5.884], [9.678, 7.114, 7.336], [5.079, 5.194, 12.168], [4.918, 10.467, 10.874], [9.866, 4.404, 7.495], [3.626, 8.655, 9.026], [9.834, 1.411, 11.944], [4.779, 7.23, 7.169], [6.358, 0.833, 6.316], [9.004, 0.311, 11.107], [8.28, 4.0, 5.486], [10.03, 7.358, 5.773], [0.396, 3.266, 5.388], [7.738, 0.859, 7.215], [6.247, 4.286, 10.031], [0.888, 8.255, 5.647], [6.811, 3.658, 6.078], [10.077, 6.919, 10.312], [2.581, 9.625, 11.23], [4.859, 0.7, 7.032], [0.019, 4.348, 8.954], [3.0, 7.077, 11.908], [5.645, 2.471, 11.827], [3.263, 0.778, 7.467], [5.797, 3.29, 8.869], [3.055, 4.73, 10.617], [3.914, 7.117, 8.512], [10.159, 9.804, 7.35], [6.026, 1.153, 10.848], [6.037, 6.415, 6.527], [4.265, 3.652, 8.493], [10.069, 3.798, 12.794], [6.001, 1.766, 9.37], [1.511, 3.671, 8.832], [3.958, 5.949, 11.211], [0.844, 1.93, 6.193], [7.196, 6.24, 7.686], [6.655, 10.052, 5.335], [10.175, 5.834, 5.206], [0.395, 1.935, 14.453], [0.296, 5.871, 9.338], [2.39, 1.992, 6.756], [0.825, 7.903, 10.514], [3.597, 9.954, 10.026], [7.415, 8.677, 5.729], [9.531, 9.402, 11.723], [9.522, 3.838, 10.159], [3.194, 0.731, 9.09], [9.21, 0.554, 7.862], [8.287, 7.394, 8.104], [9.792, 2.281, 13.337], [6.299, 2.237, 5.471], [8.869, 8.301, 5.085], [1.859, 8.25, 11.701], [10.222, 1.77, 7.393], [7.644, 4.32, 12.125], [7.404, 0.524, 11.344], [6.144, 4.071, 11.62], [7.6, 8.695, 7.372], [9.168, 0.431, 9.484], [2.43, 9.941, 6.996], [9.202, 4.506, 11.651], [6.902, 0.246, 19.126], [0.768, 9.286, 16.645], [6.305, 5.095, 19.152], [6.746, 8.847, 22.786], [4.87, 4.006, 18.069], [6.481, 7.927, 18.431], [3.248, 8.85, 22.788], [7.381, 4.069, 16.087], [3.456, 6.394, 14.924], [9.56, 9.867, 16.031], [5.428, 7.693, 15.314], [4.992, 6.445, 20.784], [3.322, 5.286, 19.146], [1.826, 4.656, 14.921], [4.991, 2.447, 22.36], [10.244, 6.408, 22.745], [1.494, 9.169, 20.975], [3.244, 3.595, 22.797], [4.827, 10.036, 17.246], [6.742, 1.154, 22.731], [10.502, 5.045, 19.053], [3.245, 10.284, 21.254], [1.487, 1.199, 20.775], [6.746, 10.285, 21.258], [4.99, 1.194, 20.774], [9.581, 9.532, 14.092], [10.246, 10.289, 21.261], [10.246, 8.852, 22.792], [9.007, 3.597, 17.753], [4.995, 9.167, 20.969], [8.495, 1.198, 20.778], [4.996, 7.701, 22.364], [1.731, 1.805, 18.781], [8.788, 1.446, 18.756], [1.492, 2.447, 22.365], [1.741, 2.813, 15.623], [6.739, 3.596, 22.788], [1.467, 6.503, 18.557], [8.518, 7.188, 18.586], [7.289, 2.017, 15.645], [8.497, 7.701, 22.365], [8.403, 8.571, 16.97], [6.743, 5.035, 21.264], [3.243, 5.036, 21.27], [4.825, 6.846, 18.764], [2.103, 1.093, 16.915], [1.495, 7.703, 22.37], [10.242, 1.156, 22.735], [3.246, 2.097, 14.414], [3.081, 0.067, 19.104], [3.079, 7.913, 18.427], [10.244, 5.038, 21.271], [8.498, 6.447, 20.783], [2.642, 9.559, 17.161], [1.008, 3.414, 17.508], [8.464, 5.848, 17.216], [8.495, 3.921, 20.978], [8.499, 9.17, 20.972], [10.382, 7.666, 18.773], [3.245, 6.408, 22.741], [8.951, 1.162, 16.754], [3.24, 1.154, 22.726], [1.494, 3.922, 20.983], [6.748, 6.405, 22.735], [6.376, 8.974, 16.55], [10.2, 0.17, 19.078], [4.99, 3.918, 20.972], [8.493, 2.449, 22.365], [10.242, 3.598, 22.797], [5.042, 0.933, 18.674], [3.922, 3.345, 16.262], [1.49, 6.45, 20.787], [7.084, -0.044, 15.535], [5.705, 5.706, 15.478], [10.354, 2.672, 19.343], [5.532, 2.324, 14.745], [4.024, 7.616, 15.24], [8.264, 4.522, 17.006], [8.341, 2.142, 14.009], [4.547, 1.582, 13.239], [10.348, 3.777, 18.397], [0.922, 8.555, 12.982], [3.282, 8.71, 15.491], [4.271, 2.604, 15.171], [6.096, 2.336, 17.67], [2.316, 5.788, 15.491], [1.746, 6.267, 16.635], [4.889, 5.77, 17.133], [3.625, 2.57, 18.864], [10.176, 9.172, 12.952]]}, "run_times": ["melt and quench of 2 cells with the learned potential PET-MAD, 64 runs (162 atoms): 2,270 to 5,914 s each on 4 vCPUs (AMD EPYC, Intel Xeon).", "r²SCAN relaxation, 128 runs (162 atoms): 100 to 643 s each on 16 vCPUs (AMD EPYC, Intel Xeon).", "HSE06 single point, 4 runs (162 atoms): 391 to 588 s each on 16 vCPUs (AMD EPYC)."]}